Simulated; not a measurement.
{"series": "Binding of L, with a charge of −3, to give Ni(II) with 1 × L, at a net charge of −1", "what_changes": "the ligand L", "about": "These values are gathered from the members' own records, and the series may have further members that aren't given here. A pair of members is compared in the methods that have both. The methods disagree on it if two put it in opposite orders, each by more than any stated margin, and it's otherwise too close to tell if one is within that margin. Signs are counted likewise. A percentage is null where the mean size is within the margin. Agreement between methods doesn't show that they're right.", "quantities": [{"quantity": "log₁₀ K of binding, with 12 outer waters", "methods_and_checks": ["Single points in def2-TZVPD and SMD water, with any CCSD(T) in a local approximation (DLPNO) and near its basis limit, on B3LYP-D4's structures and vibrations of the lowest forms that a learned potential proposed, at 25 °C. Any CCSD(T) has ωB97M-V's outer waters. All methods share their arrangements, which scatter by about 6 kJ/mol a solute, so small differences between members may be chance. Against 553 binding constants that were measured, or follow from measured constants, ωB97M-V's values with 12 outer waters were 2.5 powers of ten off on average (50% of their mean size), with a mean error of +1.8. The other methods' average misses were: PBE0-D3(BJ) 3.3, r²SCAN-D4 2.9, CCSD(T) 2.5 (on 131). Between like-charged cases that differ only in the ion or the ligand, the 2741 changes were off by 67% of their measured mean size, and 92% of the 1754 of a power of ten or more had the right sign. Within one oxidation state, the 2708 changes were off by 67% of their measured mean size, and 92% of the 1736 of a power of ten or more had the right sign. The check of ωB97M-V, whose marks were 2 powers of ten, 50% and 85%, was missed."], "members": [{"member": "citrate, as C₆H₅O₇³⁻", "note": "[Ni(H₂O)₆]²⁺ + C₆H₅O₇³⁻ ⇌ [Ni(C₆H₅O₇)(H₂O)₃]⁻ + 3 H₂O.", "ωB97M-V": 12.7, "PBE0-D3(BJ)": 15.2, "r²SCAN-D4": 15.5}, {"member": "nitrilotriacetate, as C₆H₆NO₆³⁻", "note": "[Ni(H₂O)₆]²⁺ + C₆H₆NO₆³⁻ ⇌ [Ni(C₆H₆NO₆)(H₂O)₂]⁻ + 4 H₂O.", "ωB97M-V": 19.9, "PBE0-D3(BJ)": 22.1, "r²SCAN-D4": 21.9}], "agreement": {"margin": 0.5, "all methods": {"on_each_member's_sign": {"agree": 2, "disagree": 0}, "on_each_pair's_order": {"agree": 1, "disagree": 0}}, "PBE0-D3(BJ) against ωB97M-V": {"on_each_member's_sign": {"agree": 2, "disagree": 0}, "on_each_pair's_order": {"agree": 1, "disagree": 0}, "mean_difference": 2.35, "mean_absolute_difference_as_percent_of_the_mean_size": 14.4, "mean_absolute_difference_in_changes_between_members_as_percent_of_their_mean_size": 4.2}, "r²SCAN-D4 against ωB97M-V": {"on_each_member's_sign": {"agree": 2, "disagree": 0}, "on_each_pair's_order": {"agree": 1, "disagree": 0}, "mean_difference": 2.4, "mean_absolute_difference_as_percent_of_the_mean_size": 14.7, "mean_absolute_difference_in_changes_between_members_as_percent_of_their_mean_size": 11.1}}}, {"quantity": "log₁₀ K of binding, with no outer waters", "methods_and_checks": ["Single points in def2-TZVPD and SMD water, with any CCSD(T) in a local approximation (DLPNO) and near its basis limit, on B3LYP-D4's structures and vibrations of the lowest forms that a learned potential proposed, at 25 °C. Each species' form was chosen by ωB97M-V, allowing for outer waters, and so needn't be its lowest without them, or in another method. Against 553 binding constants that were measured, or follow from measured constants, ωB97M-V's values with no outer waters were 9.3 powers of ten off on average (185% of their mean size), with a mean error of +9.3. The other methods' average misses were: PBE0-D3(BJ) 10.0, r²SCAN-D4 10.1, LC-ωPBE-D3(BJ) 10.4, CCSD(T) 9.1 (on 188). Between like-charged cases that differ only in the ion or the ligand, the 2741 changes were off by 121% of their measured mean size, and 93% of the 1754 of a power of ten or more had the right sign. Within one oxidation state, the 2708 changes were off by 120% of their measured mean size, and 93% of the 1736 of a power of ten or more had the right sign. The check of ωB97M-V, whose marks were 2 powers of ten, 50% and 85%, was missed."], "members": [{"member": "citrate, as C₆H₅O₇³⁻", "note": "[Ni(H₂O)₆]²⁺ + C₆H₅O₇³⁻ ⇌ [Ni(C₆H₅O₇)(H₂O)₃]⁻ + 3 H₂O.", "ωB97M-V": 22.2, "PBE0-D3(BJ)": 22.9, "r²SCAN-D4": 23.3, "LC-ωPBE-D3(BJ)": 23.7}, {"member": "nitrilotriacetate, as C₆H₆NO₆³⁻", "note": "[Ni(H₂O)₆]²⁺ + C₆H₆NO₆³⁻ ⇌ [Ni(C₆H₆NO₆)(H₂O)₂]⁻ + 4 H₂O.", "ωB97M-V": 32.1, "PBE0-D3(BJ)": 32.6, "r²SCAN-D4": 32.7, "LC-ωPBE-D3(BJ)": 34.9}], "agreement": {"margin": 0.5, "all methods": {"on_each_member's_sign": {"agree": 2, "disagree": 0}, "on_each_pair's_order": {"agree": 1, "disagree": 0}}, "PBE0-D3(BJ) against ωB97M-V": {"on_each_member's_sign": {"agree": 2, "disagree": 0}, "on_each_pair's_order": {"agree": 1, "disagree": 0}, "mean_difference": 0.6, "mean_absolute_difference_as_percent_of_the_mean_size": 2.2, "mean_absolute_difference_in_changes_between_members_as_percent_of_their_mean_size": 2.0}, "r²SCAN-D4 against ωB97M-V": {"on_each_member's_sign": {"agree": 2, "disagree": 0}, "on_each_pair's_order": {"agree": 1, "disagree": 0}, "mean_difference": 0.85, "mean_absolute_difference_as_percent_of_the_mean_size": 3.1, "mean_absolute_difference_in_changes_between_members_as_percent_of_their_mean_size": 5.1}, "LC-ωPBE-D3(BJ) against ωB97M-V": {"on_each_member's_sign": {"agree": 2, "disagree": 0}, "on_each_pair's_order": {"agree": 1, "disagree": 0}, "mean_difference": 2.15, "mean_absolute_difference_as_percent_of_the_mean_size": 7.9, "mean_absolute_difference_in_changes_between_members_as_percent_of_their_mean_size": 13.1}}}, {"quantity": "the product's shortest bond from the centre to that ligand, in Å", "methods_and_checks": ["B3LYP-D4 in C-PCM water, with no outer waters. Each species' form was chosen by ωB97M-V, allowing for outer waters, and so needn't be its lowest without them, or in another method."], "members": [{"member": "citrate, as C₆H₅O₇³⁻", "note": "In [Ni(C₆H₅O₇)(H₂O)₃]⁻.", "B3LYP-D4": 2.033}, {"member": "nitrilotriacetate, as C₆H₆NO₆³⁻", "note": "In [Ni(C₆H₆NO₆)(H₂O)₂]⁻.", "B3LYP-D4": 2.033}]}]}